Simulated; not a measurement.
{"formula": "Rb2Ag2NpSe4", "space_group": "C2/m", "property": "orbital make-up of the electronic states", "method": {"name": "r²SCAN+rVV10, with Löwdin's projections of the states", "program": "our DFT code", "known_error": "In our tests on 61 crystals, our DFT code and VASP agreed within 0.05 eV on a centre and 1 point on a share nine times in ten, but another choice of orbitals often changes a share by 10 to 60% of itself, and typically moves a centre by 0.1 eV, or by 0.3 for an early metal's d and 0.7 for a metal's p."}, "notes": ["Our DFT code projects the states on free atoms' orbitals, made orthogonal by Löwdin's method, and our own script averages over energy, so counts and shares are approximate.", "A shell's centre is the mean energy of the middle 80% of its filled states, over all its element's atoms, and its marks are the means around their 10% and 90% points. Its count includes its share of the bonds, so a formally empty shell has one too.", "Energies are from the valence-band top, and states are counted down to −12 eV, or −17 for Rb 4p, Np 6d and Se 4p. A shell may have gaps between its marks, so its centre is a mean and needn't be a level. Weight in a distant band can pull a mark far out, and the centre too.", "In reality the 5f states of Np are much changed by spin–orbit coupling and by correlation, which are left out, so their figures are only a rough guide.", "The shares of the highest filled and the lowest empty state are means over any states that are degenerate with them. Those within 0.3 eV can differ, since a flatter band nearby can outweigh that state.", "The rest of the states lies in shells that aren't named, such as most elements' outer s, or in no orbital, as between the atoms. Most metals' empty p shells aren't projected on, so their neighbours' counts and shares take in part of that weight.", "The d shell of Np is wide enough to take in part of the neighbours' states, so its weight in the filled states can be too high.", "These states are calculated without spin–orbit coupling, which would split Rb 4p and Se 4p.", "The remaining notes are on the crystal's structure and ground state.", "A partly filled 5f shell has several states in r²SCAN, and a calculation can end in one that is up to 0.1 eV per atom above the lowest, with another gap and another ranking of the magnetic orders.", "The ground state's moments on neptunium are the spins alone, without the orbital moments that spin–orbit coupling brings. The real moments on neptunium, and their order, may be quite different, or they may vanish.", "r²SCAN puts the filled 5f levels of neptunium too high and the empty ones too low, so the real gap may be much wider than r²SCAN's.", "r²SCAN+rVV10 can choose the wrong magnetic order, or give one to a crystal that really has none."], "values": {"filled_shells": {"Rb 4p": {"electrons_per_atom": 6.0, "centre_eV": -11.11, "lower_mark_eV": -11.4, "upper_mark_eV": -11.0}, "Ag 4d": {"electrons_per_atom": 9.8, "centre_eV": -3.82, "lower_mark_eV": -4.7, "upper_mark_eV": -1.8}, "Np 6d": {"electrons_per_atom": 2.3, "centre_eV": null, "lower_mark_eV": null, "upper_mark_eV": -1.5}, "Np 5f": {"electrons_per_atom": 4.0, "centre_eV": -1.08, "lower_mark_eV": -1.9, "upper_mark_eV": -0.6}, "Se 4p": {"electrons_per_atom": 4.8, "centre_eV": -2.29, "lower_mark_eV": -4.4, "upper_mark_eV": -0.7}}, "shares_within_0.3_eV_of_the_valence_band_top_percent": {"Se 4p": 65, "Ag 4d": 20, "Np 5f": 10, "Np 6d": 3, "the rest": 2}, "shares_within_0.3_eV_of_the_conduction_band_bottom_percent": {"Np 5f": 78, "Se 4p": 15, "Np 6d": 2, "Ag 4d": 2, "the rest": 3}, "shares_of_the_highest_filled_state_percent": {"Se 4p": 63, "Ag 4d": 18, "Np 5f": 18, "the rest": 1}, "shares_of_the_lowest_empty_state_percent": {"Np 5f": 80, "Se 4p": 13, "Ag 4d": 1, "the rest": 5}}, "structure": {"cell": {"a": 15.424, "b": 4.244, "c": 8.103, "beta": 109.83}, "sites": [["Rb", "4i", 0.1344, 0, 0.5702], ["Ag", "4i", 0.3176, 0, 0.0171], ["Np", "2a", 0, 0, 0], ["Se", "4i", 0.1919, 0, 0.192], ["Se", "4i", 0.4888, 0, 0.2341]], "relaxed_in": "r²SCAN+rVV10", "starting_structure": "a calculated one from the Alexandria database"}, "ground_state": {"method": "r²SCAN+rVV10", "program": "our DFT code", "energy_above_hull_meV_per_atom": 0, "magnetic_order": "antiferromagnetic"}, "notes_on_the_results": {"notes": ["Part of Np 6d lies far down, among the s bands, which pull its lower mark down to −12.6 eV, and can pull its centre too, which comes out at −3.97 eV, so neither is given as a value.", "The highest energy at which Rb 4p holds most of the states is −10.91 eV, and the next band begins 5.95 eV above that."]}, "run_times": {"this_property": ["Our DFT code, r²SCAN+rVV10 single point with density of states (18 atoms, 80 k-points, 8×8×8 k-mesh for the density of states, spin-polarised): 15 min on 16 vCPUs (Intel Xeon)."]}}